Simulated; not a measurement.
{"material": "amorphous SrO on monolayer MoSe₂", "family": "amorphous insulators on monolayer channels", "design": {"channel": "MoSe2", "host": "Sr", "guest": null, "share": 0.4, "nitrogen": 0}, "what": "one periodic stack of partly crystallised SrO and monolayer MoSe₂, with two interfaces", "formula": "Mo12Sr60H8O64Se24", "method": "A stack is periodic, with one perfect trigonal prismatic sheet of 12 formula units between the two faces of a film of the insulator. The film was melted and quenched alone by the learned potential PET-MAD, with every mass set to 25 u, and four hydrogens on each face, which extra anions balance (two H₂O in an oxide). Restraints kept it within 21 Å, the anions apart, and each hydrogen on an anion near its face. That potential, with D3's dispersion, laid the sheet on the film and set the stack's height. Then r²SCAN+rVV10 relaxed its atoms for up to about eight steps at Γ, and r²SCAN at one other k-point lined up the sheet and the film's middle by the potentials at their atoms. The insulator's edges are medians over 6 cells of the glass alone, which PET-MAD quenched and r²SCAN relaxed. They are from PBE0 with 1/ε∞ of exact exchange, in one snapshot of PET-MAD's zero-point and 300 K vibrations. The sheet is cut from the 2H crystal, as r²SCAN+rVV10 relaxes that. Its edges are the free sheet's in HSE06, each moved as spin–orbit coupling moves r²SCAN's. The code is our DFT code, but for the crystal, the spin–orbit shifts and the glass's ε∞, which are VASP's.", "check_against_measurements": {"summary": "This method failed its check, against 20 barriers for holes by photoemission on MoS₂ and WS₂ of one or more layers. A change of insulator was 1.31 eV off (root mean square), where 0.5 was allowed and predicting no change gives 1.28. The values were 1.0 eV off, and the worst, one each of TiO₂ and ZnO, 2.5 eV. Three changes of channel on silica were 0.95 eV off, against 0.57. Six conduction edges by internal photoemission were from 0.4 eV too low to 1.4 eV too high. These figures are from before hydrogen was tethered to the anions in the melt. The channel's gap, which the barrier for electrons subtracts, is unchecked, as are the density, the permittivity and the bonds.", "properties": {}}, "caveats": ["The barriers rest on the dipoles of the film's faces, which the potential and the assumed amount of hydrogen set, and the standard errors leave that out. The potential feels no long-range field, and nothing keeps a film unpolarised. So a stack's barriers are for the film's middle, between faces whose own can differ by 2 eV. An insulator that is grown on a sheet may meet it quite differently, and its screening of the sheet's gap isn't included.", "A stack has a gap if r²SCAN gives it over 0.3 eV at its one k-point. The others are averaged in, and the mean is unsound if they are the majority.", "By our own rule, a cell is partly crystallised if its cations' strongest Bragg peak is over half a perfect crystal's. Glassy ones have 0.15 to 0.4 of it, and some lie between.", "The hybrid's gaps of these glasses can miss those of real films by about 2 eV either way. Silica's is 9.9 eV against a measured 8.9 (Afanas'ev and Stesmans, 2000).", "The quick quench leaves defects in some films, such as molecules of water, or silicon with under four anions."], "caution": "Some of these results are doubtful; see the notes after them.", "this_stack": {"electron_barrier_ev": 2.559, "hole_barrier_ev": -0.233, "r2scan_gap_at_one_k_point_ev": 0.13}, "mean_of_all_stacks": {"electron_barrier_ev": 2.133, "hole_barrier_ev": 0.194, "percent_with_a_gap": 53.333}, "partly_crystallised": true, "strongest_bragg_peak_of_the_cations": 0.947, "closest_pair_across_without_hydrogen": {"atoms": "Se–O", "angstrom": 2.99}, "hydrogens_on_no_anion": 0, "oxygens_with_two_or_more_hydrogens": 0, "quench_ps": 15.0, "structure_from_learned_potential": {"lattice_angstrom": [[11.46, 0.0, 0.0], [-5.73, 9.924, 0.0], [0.0, 0.0, 27.986]], "sites_fractional": [["Mo", 0.1711, 0.6789, 0.0463], ["Se", 0.8379, 0.3462, 0.9888], ["Se", 0.8373, 0.3473, 0.106], ["Mo", 0.3389, 0.0127, 0.0458], ["Se", 0.005, 0.6799, 0.9872], ["Se", 0.0056, 0.6801, 0.1053], ["Mo", 0.1741, 0.1797, 0.0479], ["Se", 0.839, 0.8473, 0.9883], ["Se", 0.8383, 0.8445, 0.1069], ["Mo", 0.3398, 0.5136, 0.047], ["Se", 0.0053, 0.1789, 0.9911], ["Se", 0.0065, 0.1805, 0.1073], ["Mo", 0.5051, 0.8444, 0.0471], ["Se", 0.1715, 0.5115, 0.9879], ["Se", 0.1743, 0.5154, 0.1061], ["Mo", 0.5069, 0.3462, 0.0461], ["Se", 0.1715, 0.0141, 0.9878], ["Se", 0.1739, 0.0119, 0.1057], ["Mo", 0.6723, 0.6794, 0.047], ["Se", 0.3384, 0.3464, 0.988], ["Se", 0.3426, 0.3477, 0.1054], ["Mo", 0.8384, 0.0112, 0.0488], ["Se", 0.5055, 0.6784, 0.9874], ["Se", 0.5057, 0.6797, 0.1067], ["Mo", 0.6713, 0.1789, 0.0474], ["Se", 0.3385, 0.8447, 0.9872], ["Se", 0.3387, 0.8465, 0.1047], ["Mo", 0.838, 0.5138, 0.0466], ["Se", 0.5065, 0.1791, 0.9869], ["Se", 0.5032, 0.178, 0.1051], ["Mo", 0.005, 0.8464, 0.0468], ["Se", 0.6725, 0.5137, 0.9869], ["Se", 0.671, 0.5121, 0.1056], ["Mo", 0.0055, 0.3477, 0.0481], ["Se", 0.6734, 0.0117, 0.9895], ["Se", 0.6695, 0.0109, 0.107], ["Sr", 0.734, 0.8322, 0.5791], ["Sr", 0.7169, 0.1129, 0.5064], ["O", 0.2811, 0.2372, 0.8777], ["Sr", 0.0311, 0.4306, 0.8183], ["Sr", 0.7346, 0.1382, 0.8831], ["Sr", 0.3059, 0.7388, 0.2166], ["Sr", 0.1995, 0.7717, 0.8518], ["Sr", 0.0996, 0.5684, 0.645], ["O", 0.0673, 0.0596, 0.2197], ["O", 0.0934, 0.8951, 0.4911], ["Sr", 0.5389, 0.7697, 0.4828], ["Sr", 0.0578, 0.8279, 0.5779], ["Sr", 0.6152, 0.9385, 0.6793], ["O", 0.8222, 0.7598, 0.3945], ["O", 0.3133, 0.0214, 0.4019], ["Sr", 0.508, 0.0594, 0.7838], ["Sr", 0.0518, 0.6006, 0.3124], ["O", 0.7915, 0.1973, 0.4058], ["O", 0.5358, 0.8663, 0.216], ["O", 0.0565, 0.3229, 0.3055], ["O", 0.0621, 0.1118, 0.4052], ["O", 0.2903, 0.4232, 0.2132], ["O", 0.0631, 0.8364, 0.309], ["O", 0.5907, 0.5976, 0.4791], ["Sr", 0.8271, 0.7224, 0.482], ["O", 0.9552, 0.6096, 0.8319], ["O", 0.1788, 0.3848, 0.6272], ["O", 0.9022, 0.8544, 0.7677], ["Sr", 0.3867, 0.828, 0.5762], ["O", 0.8131, 0.4321, 0.3089], ["O", 0.3104, 0.4599, 0.391], ["Sr", 0.9192, 0.1945, 0.6109], ["O", 0.9723, 0.306, 0.8944], ["O", 0.1384, 0.6356, 0.557], ["Sr", 0.6909, 0.4252, 0.816], ["Sr", 0.8005, 0.9666, 0.4013], ["Sr", 0.5696, 0.8404, 0.2976], ["O", 0.2137, 0.125, 0.7001], ["Sr", 0.5779, 0.1893, 0.6099], ["Sr", 0.5446, 0.7791, 0.8515], ["O", 0.0916, 0.2292, 0.8003], ["Sr", 0.7606, 0.5616, 0.6446], ["Sr", 0.8005, 0.4255, 0.4058], ["O", 0.8442, 0.3887, 0.6316], ["Sr", 0.3245, 0.4631, 0.3016], ["O", 0.7313, 0.4965, 0.7332], ["O", 0.8134, 0.2287, 0.2193], ["Sr", 0.2065, 0.0772, 0.7907], ["Sr", 0.0687, 0.8982, 0.3998], ["O", 0.3939, 0.4931, 0.7325], ["Sr", 0.0585, 0.3351, 0.3985], ["Sr", 0.2127, 0.4498, 0.5429], ["O", 0.8969, 0.5629, 0.4734], ["Sr", 0.8405, 0.0406, 0.7799], ["O", 0.814, 0.9727, 0.3144], ["O", 0.6884, 0.7576, 0.6637], ["O", 0.253, 0.8723, 0.7718], ["Sr", 0.3473, 0.0651, 0.5014], ["Sr", 0.5361, 0.4282, 0.5332], ["O", 0.5079, 0.3861, 0.6264], ["Sr", 0.9868, 0.6831, 0.7485], ["O", 0.7588, 0.2355, 0.8052], ["Sr", 0.3222, 0.2449, 0.3996], ["Sr", 0.1402, 0.31, 0.7151], ["Sr", 0.5734, 0.5763, 0.3962], ["O", 0.5513, 0.8338, 0.3971], ["Sr", 0.0343, 0.0915, 0.503], ["Sr", 0.8102, 0.7508, 0.3076], ["Sr", 0.3213, 0.6725, 0.3831], ["Sr", 0.3669, 0.4291, 0.8212], ["O", 0.064, 0.4931, 0.7316], ["Sr", 0.3247, 0.6805, 0.7482], ["O", 0.8809, 0.1262, 0.6975], ["O", 0.0514, 0.5845, 0.2236], ["O", 0.3059, 0.6789, 0.3002], ["O", 0.6668, 0.0222, 0.595], ["Sr", 0.5372, 0.048, 0.4001], ["O", 0.6263, 0.2652, 0.5287], ["Sr", 0.4713, 0.3121, 0.7121], ["Sr", 0.7982, 0.2024, 0.3121], ["O", 0.5798, 0.8626, 0.7682], ["Sr", 0.9594, 0.9413, 0.6817], ["Sr", 0.4335, 0.5676, 0.6428], ["Sr", 0.5714, 0.3656, 0.3064], ["O", 0.6175, 0.6075, 0.8328], ["O", 0.3576, 0.7618, 0.6644], ["O", 0.9677, 0.2774, 0.5272], ["Sr", 0.8726, 0.445, 0.5431], ["O", 0.5474, 0.1222, 0.698], ["O", 0.4515, 0.9272, 0.4934], ["O", 0.8148, 0.6639, 0.5689], ["Sr", 0.0452, 0.14, 0.8817], ["Sr", 0.1249, 0.6962, 0.4737], ["O", 0.3089, 0.2184, 0.305], ["Sr", 0.652, 0.6774, 0.7468], ["O", 0.319, 0.013, 0.5943], ["O", 0.8152, 0.6794, 0.2204], ["Sr", 0.0605, 0.8316, 0.2192], ["Sr", 0.0599, 0.3786, 0.2211], ["Sr", 0.2501, 0.1927, 0.6089], ["O", 0.9938, 0.0149, 0.5954], ["O", 0.7986, 0.9721, 0.8645], ["O", 0.0857, 0.5664, 0.3987], ["Sr", 0.0542, 0.1074, 0.3063], ["O", 0.5583, 0.2963, 0.2236], ["O", 0.4458, 0.6534, 0.563], ["Sr", 0.7964, 0.4539, 0.2184], ["O", 0.1035, 0.936, 0.8678], ["O", 0.5688, 0.5886, 0.309], ["O", 0.2829, 0.2559, 0.5229], ["O", 0.2899, 0.6145, 0.833], ["O", 0.4557, 0.2462, 0.7942], ["Sr", 0.8056, 0.3083, 0.7147], ["Sr", 0.8609, 0.774, 0.8518], ["O", 0.5646, 0.3563, 0.3932], ["O", 0.4798, 0.9608, 0.8701], ["O", 0.036, 0.7612, 0.6647], ["Sr", 0.3231, 0.2056, 0.2146], ["Sr", 0.2845, 0.9394, 0.6818], ["O", 0.5509, 0.0564, 0.3112], ["Sr", 0.5498, 0.0786, 0.2188], ["Sr", 0.3126, 0.997, 0.3108], ["O", 0.7812, 0.9324, 0.4946], ["O", 0.3009, 0.9626, 0.2235], ["H", 0.9965, 0.0484, 0.1985], ["H", 0.8065, 0.1591, 0.1982], ["H", 0.7374, 0.68, 0.2079], ["H", 0.3667, 0.4831, 0.1941], ["H", 0.158, 0.9833, 0.8951], ["H", 0.4515, 0.9747, 0.901], ["H", 0.3544, 0.2327, 0.8922], ["H", 0.0009, 0.3621, 0.9224]]}, "structure_after_r2scan": {"lattice_angstrom": [[11.46, 0.0, 0.0], [-5.73, 9.924, 0.0], [0.0, 0.0, 27.986]], "sites_fractional": [["Mo", 0.331, 0.7728, 0.0487], ["Se", 0.9989, 0.4416, 0.9902], ["Se", 0.9949, 0.4382, 0.1075], ["Mo", 0.4969, 0.1045, 0.0476], ["Se", 0.1652, 0.7723, 0.9883], ["Se", 0.1627, 0.7731, 0.1074], ["Mo", 0.3301, 0.2718, 0.0473], ["Se", 0.9963, 0.937, 0.9883], ["Se", 0.9956, 0.9363, 0.1065], ["Mo", 0.4973, 0.6055, 0.0485], ["Se", 0.1633, 0.273, 0.9886], ["Se", 0.162, 0.2694, 0.1071], ["Mo", 0.6618, 0.936, 0.049], ["Se", 0.3307, 0.6058, 0.9892], ["Se", 0.3315, 0.6065, 0.1085], ["Mo", 0.6633, 0.4378, 0.0471], ["Se", 0.3306, 0.1049, 0.9877], ["Se", 0.3311, 0.1053, 0.1068], ["Mo", 0.8274, 0.7703, 0.0475], ["Se", 0.4963, 0.439, 0.9882], ["Se", 0.4973, 0.4367, 0.1074], ["Mo", 0.9965, 0.1039, 0.0477], ["Se", 0.6613, 0.771, 0.9883], ["Se", 0.662, 0.7711, 0.109], ["Mo", 0.8298, 0.2711, 0.0474], ["Se", 0.4971, 0.9374, 0.9892], ["Se", 0.4975, 0.9379, 0.1087], ["Mo", 0.9968, 0.6066, 0.048], ["Se", 0.6636, 0.2706, 0.9876], ["Se", 0.6638, 0.2719, 0.1068], ["Mo", 0.1643, 0.9389, 0.0473], ["Se", 0.8304, 0.6055, 0.9879], ["Se", 0.8286, 0.6043, 0.1068], ["Mo", 0.1643, 0.4393, 0.0489], ["Se", 0.8275, 0.1016, 0.9896], ["Se", 0.8309, 0.1052, 0.1076], ["Sr", 0.6872, 0.8022, 0.5793], ["Sr", 0.6673, 0.0813, 0.51], ["O", 0.2451, 0.2022, 0.8837], ["Sr", 0.9825, 0.3976, 0.8192], ["Sr", 0.6847, 0.0995, 0.8835], ["Sr", 0.2623, 0.7228, 0.2155], ["Sr", 0.1534, 0.7425, 0.8516], ["Sr", 0.0531, 0.5382, 0.6451], ["O", 0.0252, 0.0458, 0.2193], ["O", 0.0513, 0.8684, 0.4905], ["Sr", 0.4935, 0.7403, 0.4817], ["Sr", 0.0128, 0.7989, 0.5777], ["Sr", 0.5704, 0.9097, 0.6805], ["O", 0.7862, 0.7422, 0.394], ["O", 0.2792, 0.0068, 0.4], ["Sr", 0.458, 0.0287, 0.7849], ["Sr", 0.0103, 0.5836, 0.3111], ["O", 0.7497, 0.1758, 0.4013], ["O", 0.4984, 0.846, 0.2086], ["O", 0.0166, 0.3031, 0.3051], ["O", 0.0248, 0.0931, 0.4031], ["O", 0.2519, 0.4046, 0.2106], ["O", 0.027, 0.8205, 0.3075], ["O", 0.5467, 0.5684, 0.4769], ["Sr", 0.7843, 0.6951, 0.4815], ["O", 0.9094, 0.5806, 0.833], ["O", 0.1341, 0.3573, 0.6286], ["O", 0.8675, 0.8325, 0.7692], ["Sr", 0.3446, 0.7998, 0.5765], ["O", 0.7729, 0.4118, 0.3042], ["O", 0.27, 0.4421, 0.3885], ["Sr", 0.8736, 0.1662, 0.6122], ["O", 0.9202, 0.2674, 0.8961], ["O", 0.0959, 0.6086, 0.5573], ["Sr", 0.6444, 0.3966, 0.8178], ["Sr", 0.7617, 0.9467, 0.4015], ["Sr", 0.5319, 0.8167, 0.2938], ["O", 0.1667, 0.0941, 0.7002], ["Sr", 0.5326, 0.1636, 0.6117], ["Sr", 0.4957, 0.7443, 0.8514], ["O", 0.0452, 0.1986, 0.8018], ["Sr", 0.7163, 0.5334, 0.6454], ["Sr", 0.7577, 0.403, 0.4042], ["O", 0.7982, 0.3587, 0.6324], ["Sr", 0.2847, 0.443, 0.3006], ["O", 0.684, 0.4654, 0.735], ["O", 0.7746, 0.2121, 0.2167], ["Sr", 0.1424, 0.0316, 0.7862], ["Sr", 0.0339, 0.8811, 0.4007], ["O", 0.3492, 0.464, 0.7344], ["Sr", 0.0179, 0.3156, 0.3972], ["Sr", 0.1679, 0.4207, 0.5443], ["O", 0.8528, 0.5336, 0.4731], ["Sr", 0.7953, 0.0117, 0.7811], ["O", 0.7747, 0.9528, 0.3131], ["O", 0.6475, 0.7314, 0.6651], ["O", 0.2035, 0.8391, 0.7714], ["Sr", 0.309, 0.0419, 0.5033], ["Sr", 0.4925, 0.4067, 0.5356], ["O", 0.4624, 0.3577, 0.6287], ["Sr", 0.9416, 0.6505, 0.7486], ["O", 0.7106, 0.2034, 0.8069], ["Sr", 0.2893, 0.2318, 0.4018], ["Sr", 0.0935, 0.2808, 0.7157], ["Sr", 0.5354, 0.5651, 0.3936], ["O", 0.5119, 0.8071, 0.3945], ["Sr", 0.9901, 0.0665, 0.5045], ["Sr", 0.7756, 0.7361, 0.3082], ["Sr", 0.2798, 0.6542, 0.3801], ["Sr", 0.3169, 0.3935, 0.8221], ["O", 0.0177, 0.4633, 0.733], ["Sr", 0.2776, 0.6488, 0.7486], ["O", 0.835, 0.097, 0.6989], ["O", 0.0133, 0.5683, 0.2207], ["O", 0.265, 0.6563, 0.2964], ["O", 0.6195, 0.9941, 0.5961], ["Sr", 0.4965, 0.018, 0.3998], ["O", 0.5763, 0.2371, 0.5297], ["Sr", 0.424, 0.2819, 0.7143], ["Sr", 0.7563, 0.1803, 0.3113], ["O", 0.5348, 0.8326, 0.77], ["Sr", 0.9107, 0.9093, 0.6809], ["Sr", 0.3891, 0.5394, 0.6442], ["Sr", 0.534, 0.3565, 0.3027], ["O", 0.5745, 0.5793, 0.8336], ["O", 0.3138, 0.7315, 0.6646], ["O", 0.9228, 0.2491, 0.5288], ["Sr", 0.8254, 0.4155, 0.5432], ["O", 0.4998, 0.0941, 0.7], ["O", 0.4154, 0.9049, 0.4919], ["O", 0.7668, 0.6332, 0.5685], ["Sr", 0.0068, 0.113, 0.8839], ["Sr", 0.0804, 0.6683, 0.4738], ["O", 0.2728, 0.2043, 0.302], ["Sr", 0.607, 0.6472, 0.7479], ["O", 0.2753, 0.9838, 0.5943], ["O", 0.7746, 0.6586, 0.2213], ["Sr", 0.0188, 0.8157, 0.2197], ["Sr", 0.0227, 0.3602, 0.2227], ["Sr", 0.2053, 0.1644, 0.61], ["O", 0.9497, 0.9872, 0.5952], ["O", 0.756, 0.9405, 0.8668], ["O", 0.0439, 0.5488, 0.3959], ["Sr", 0.0172, 0.09, 0.3085], ["O", 0.5159, 0.278, 0.2183], ["O", 0.4093, 0.6268, 0.5633], ["Sr", 0.7593, 0.4338, 0.2169], ["O", 0.0647, 0.9105, 0.8703], ["O", 0.5309, 0.5775, 0.3056], ["O", 0.2393, 0.2326, 0.5242], ["O", 0.2415, 0.5813, 0.8337], ["O", 0.3993, 0.2144, 0.7988], ["Sr", 0.7581, 0.2782, 0.7158], ["Sr", 0.8206, 0.7486, 0.8521], ["O", 0.5285, 0.3485, 0.3874], ["O", 0.4266, 0.9251, 0.8711], ["O", 0.9885, 0.7299, 0.6647], ["Sr", 0.2784, 0.1893, 0.2139], ["Sr", 0.2387, 0.9078, 0.681], ["O", 0.5084, 0.0285, 0.3071], ["Sr", 0.5098, 0.062, 0.2188], ["Sr", 0.2761, 0.9866, 0.3104], ["O", 0.7348, 0.9036, 0.4945], ["O", 0.2609, 0.9452, 0.2213], ["H", 0.9368, 0.0199, 0.2073], ["H", 0.7701, 0.137, 0.1995], ["H", 0.6895, 0.651, 0.213], ["H", 0.3368, 0.4718, 0.1974], ["H", 0.14, 0.9836, 0.8869], ["H", 0.3977, 0.9489, 0.9001], ["H", 0.3145, 0.1929, 0.8669], ["H", 0.956, 0.3374, 0.9198]]}, "definitions": "The barrier for holes is the channel's valence edge less the insulator's, and that for electrons is the insulator's conduction edge less the channel's. By our own rule, the glass's valence edge passes over one filled level for every 20 anions, which in oxides usually puts it 0.2 to 0.7 eV under the highest, and with nitrogen can put it further. Its conduction edge passes over up to as many empty levels that are spread over fewer than ten atoms.", "notes_on_the_results": {"caveats": ["Half or more of this design's stacks partly crystallised, so its mean barriers aren't those of a wholly amorphous insulator."]}, "run_times": ["r²SCAN and HSE06 on the channel in our DFT code, 2 runs (3 to 12 atoms): 10 to 58 s each on 16 vCPUs (AMD EPYC).", "melt, quench and vibrations of the glass with PET-MAD, 6 runs (100 atoms): 852 to 1,405 s each on 4 vCPUs (AMD EPYC, Intel Xeon).", "r²SCAN relaxation of the glass in our DFT code, 6 runs (100 atoms): 129 to 1,080 s each on 16 vCPUs (AMD EPYC, Intel Xeon).", "levels of the glass in our DFT code, once with HSE06 and twice with dielectric-dependent PBE0, 6 runs (100 atoms): 289 to 394 s each on 16 vCPUs (AMD EPYC, Intel Xeon).", "melt and quench of the film with PET-MAD, 16 runs (132 atoms): 1,066 to 2,037 s each on 4 vCPUs (AMD EPYC, Intel Xeon).", "relaxation of the sheet on the film with PET-MAD and D3, 16 runs (168 atoms): 141 to 569 s each on 4 vCPUs (AMD EPYC, Intel Xeon).", "r²SCAN+rVV10 relaxation of the stack in our DFT code, 15 runs (168 atoms): 93 to 195 s each on 16 vCPUs (AMD EPYC, Intel Xeon).", "r²SCAN+rVV10 relaxation of the stack in our DFT code, with no result as it stopped with an error, 2 runs: 279 to 289 s each on 16 vCPUs (AMD EPYC, Intel Xeon)."]}